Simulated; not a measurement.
{"formula": "ZrMo2O8", "space_group": "P-3m1", "property": "refractive index and optical absorption", "method": {"name": "r²SCAN by independent particles, moved to HSE06's gap, without excitons, local fields, phonons or spin–orbit coupling", "program": "dft", "known_error": "In our tests on 54 crystals with direct gaps over 1.2 eV, it missed the refractive index measured below the gap by 3% on average, while Abbe numbers were about a quarter too high, and absorption near the edge was often only half the measured."}, "notes": ["Local fields would lower the index and the absorption most for light polarised perpendicular to its layers. In our tests on four layered semiconductors, that index less the one within the layers was 0.2 to 0.6 too high, so a large birefringence may be half the real one, and a small one many times too small or of the wrong sign.", "The onsets share the error of HSE06's gap. In our tests on 35 oxides of early transition metals to which it gave over 4 eV, HSE06's gap was always wider than the measured one, mostly an edge of absorption, by 1.0 eV on average.", "The remaining notes are on the crystal's structure and ground state.", "A real form can lie above another if it is made at high pressure or temperature. DFT can also misrank two forms, as r²SCAN puts rutile above anatase, and hcp Co above bcc.", "In a wide-gap oxide of Ti, V, Nb, Ta, Mo or W, the gap in r²SCAN is typically 0 to 15% below the measured edge of absorption, by our tests."], "caution": "The crystal's structure or ground state is in some doubt; see the notes after the results.", "structure": {"cell": {"a": 5.878, "c": 6.153}, "sites": [["Zr", "1a", 0, 0, 0], ["Mo", "2d", "1/3", "2/3", 0.2897], ["O", "2d", "1/3", "2/3", 0.5659], ["O", "6i", 0.1678, 0.8322, 0.1929]], "relaxed_in": "r²SCAN", "starting_structure": "a calculated one from the Open Quantum Materials Database"}, "values": {"refractive_index_at_long_wavelengths": 1.97, "electronic_permittivity": 3.89, "refractive_index_at_589_nm": 2.03, "refractive_index_at_589_nm_by_polarisation": {"across c": 2.01, "along c": 2.07}, "birefringence_at_long_wavelengths": 0.053, "birefringence_at_589_nm": 0.055, "abbe_number": 24, "onset_of_direct_absorption_at_1_per_μm_eV": 4.7, "onset_above_band_gap_eV": 0.08, "onset_of_direct_absorption_at_10_per_μm_eV": 5.11, "direct_absorption_at_589_nm_per_μm": 0, "efficiency_of_an_ideal_solar_cell_0.5_μm_thick_by_direct_absorption_percent": 0.0}, "ground_state": {"method": "r²SCAN", "program": "dft", "energy_above_hull_meV_per_atom": 6, "magnetic_order": "none"}, "notes_on_the_results": {"notes": ["Every transition is moved up by 0.99 eV, which makes the least direct gap 4.69 eV, as in HSE06. The band gap in HSE06 is 4.62 eV, and without phonons nothing is absorbed between the two.", "The transition across r²SCAN's least direct gap, at Γ, is weak: its Kane energy 2|p|²/m is 0.75 eV, as a mean over polarisations (0.02 across c and 2.2 along c). Several states lie at each end, and the Kane energy is summed over those at one end. The first transition at that point whose mean Kane energy is 1 eV or more lies 0.44 eV higher.", "Some polarisation reaches 1 per μm at 4.69 eV, and at 4.81 eV all of them do, a spread of 0.13 eV. By axis, it is first reached at 4.81 eV across c and 4.69 eV along c.", "Up to 12 eV, the mean ε₂, smoothed, has peaks of 8.9 at 6.0 eV, 4.5 at 8.6 eV, 4.0 at 9.6 eV and 3.7 at 10.7 eV.", "The remaining notes are on the crystal's structure and ground state.", "The crystal's relaxation began in space group C2/m with 11 atoms in the primitive cell, and ended within 0.03 Å of the higher symmetry of space group P-3m1.", "The crystal lies 6 meV per atom above another structure of this formula, a measured one (COD 1540280) in space group C2/c."]}, "run_times": {"this_property": ["HSE06 single point with band energies (11 atoms, 36 k-points, bands at 3 k-points): 13 s on 16 vCPUs (AMD EPYC).", "r²SCAN single point with independent-particle optics, 2 runs (11 atoms, 90 k-points): 16 s (1 k-point for the optics, 37 empty bands) and 8.2 min (53 empty bands) on 4 vCPUs (AMD EPYC).", "Together these used 37 vCPU-minutes."]}}